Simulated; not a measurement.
{"material": "amorphous SiO₂/largely crystalline HfO₂ with an oxide layer of 75% Bi and 25% La", "family": "dipole layers between amorphous silica and largely crystalline hafnia", "design": {"dopant": "La", "codopant": "Bi", "share": 75}, "added_cations_1e14_per_cm2": {"Bi": 5.44, "La": 1.81}, "method": "Learned potentials made this structure. NEP89 quenched the two films, and PET-MAD relaxed them, and then, with every mass set to 25 u, melted the middle of the stack at 5000 K, held it at 3200 K for 4.5 ps, cooled it to 1400 K in 9 ps and then to 100 K, and relaxed it. r²SCAN at 500 eV (PAW, Γ point, dipole correction) then relaxed it for up to 12 steps, towards 0.12 eV/Å. Atoms tagged 0 stayed where the potentials put them, and those tagged 2 moved as one body. The undoped stacks' and crystalline oxides' values were calculated beforehand in the DFT code, with the same PAW files. A threshold shift is the vacuum step of a blank, which is the same stack with a layer of HfO₂, less this stack's.", "check_against_measurements": "This method missed its check: for six elements, differences between mean shifts were 0.32 V off, where 0.25 was allowed and predicting no change gives 0.44. That supports a large change's direction, and not its size. The other quantities are unchecked. No measured shift was compared for Bi.", "limits": "There is no silicon channel, gate metal or fixed charge, and the layer was put at the interface by hand. The potentials have no explicit long-range electrostatics. PET-MAD's energies favour large dipoles more than r²SCAN's do, so it probably exaggerates differences between layers. The slab's free faces can set its gap. The melt's height is fixed by an assumed volume for each oxide, which the added thickness mostly repeats.", "note": "This is one small glass. Its step scatters from glass to glass by 0.6 to 1.2 V, depending on the layer, so only the mean of many is a prediction. A state's shares are as the DFT code divides it among the atoms, and another division would give other shares.", "zero_of_the_shifts": "The blank only adds HfO₂ to HfO₂, which should shift nothing, yet its vacuum step lies 0.26 ± 0.05 V from that of the stack with no layer, for an unknown cause. So the zero of these shifts is unsure by about that much, and those from the blank were mostly more negative than the measured ones.", "threshold_shift_of_all_cells_V": {"mean": -0.705, "standard_error": 0.06, "cells": 126, "mean_from_the_stack_with_no_layer": -0.448}, "r2SCAN": {"vacuum_step_hafnia_less_silica_eV": -0.899, "slab_gap_eV": 2.899, "highest_filled_state_shares": {"O": 0.93, "Si": 0.0, "Hf": 0.05, "Bi": 0.02, "La": 0.0}, "lowest_empty_state_shares": {"O": 0.44, "Si": 0.01, "Hf": 0.01, "Bi": 0.52, "La": 0.02}, "threshold_shift_V": -0.778, "largest_force_left_eV_per_angstrom": 0.07, "dopants": {"Bi": {"effective_coordination_number": 3.67, "oxygen_bond_angstrom": 2.186, "share_of_its_oxygens_on_Si": 0.33, "share_of_its_oxygens_on_Hf": 0.47}, "La": {"effective_coordination_number": 5.74, "oxygen_bond_angstrom": 2.429, "share_of_its_oxygens_on_Si": 0.0, "share_of_its_oxygens_on_Hf": 0.83}}, "Si_O_Si_bridges": 45, "oxygens_on_one_Si": 6, "O_O_bonds": 0}, "structure_from_the_learned_potentials": {"cell_angstrom": [10.5, 10.5, 30.0], "elements": "O O O O Si O O Si Si Si O O Si O O O O Si Si O O O O O Si Si O Si O O O O O Si Si Si O Si Si Si Si O O O O O O Si O O O O O O O O O O Si Si Si O O Si O O Si O O O Si O O O Hf O O Hf O O O Hf O O Hf O Hf Hf O O O O Hf Hf Hf O O O Hf Hf O O O O O O O Hf Hf Hf Hf O O Hf Hf O O O O Hf O O Hf Hf O Hf O Hf O O O Hf O O O O O O Hf O O O O O O O Bi O La Bi La O O O O Bi O O Bi Bi O Bi O O", "tags": "01001011111001110110111010011010100000000111001001101010000100000110111021211212122221222112111221122222221111111222111112112112121212122222121111111111111111111111", "positions_angstrom": [[6.782, 2.084, 7.642], [9.43, 8.083, 11.025], [2.41, 1.189, 8.439], [6.141, 0.869, 5.402], [1.181, 5.883, 12.125], [6.708, 7.78, 6.67], [7.477, 9.626, 12.569], [10.378, 0.769, 11.644], [9.978, 5.079, 9.886], [6.423, 8.614, 11.885], [5.557, 1.598, 12.512], [4.824, 8.987, 5.523], [7.979, 6.825, 7.088], [6.157, 1.089, 10.022], [4.769, 5.776, 10.408], [0.703, 5.873, 10.59], [10.348, 5.186, 8.324], [2.407, 0.466, 9.882], [8.347, 7.388, 10.018], [9.706, 1.882, 8.044], [1.262, 0.992, 10.881], [9.106, 7.983, 13.88], [8.552, 5.791, 10.234], [5.014, 4.557, 7.839], [5.177, 0.675, 11.234], [10.426, 5.354, 6.708], [1.465, 5.712, 6.256], [9.789, 3.594, 12.358], [2.153, 9.398, 9.483], [2.702, 5.34, 8.534], [9.818, 3.676, 10.708], [10.083, 3.88, 6.152], [10.143, 2.008, 12.684], [9.359, 0.531, 8.878], [7.016, 2.098, 6.029], [4.957, 0.007, 6.13], [5.346, 5.989, 5.58], [6.513, 0.741, 8.499], [1.21, 9.049, 8.162], [5.143, 7.518, 6.19], [9.977, 2.309, 6.498], [6.917, 7.954, 10.48], [10.398, 9.916, 12.546], [0.476, 4.617, 12.879], [9.336, 6.486, 6.213], [7.905, 10.429, 8.517], [3.691, 0.895, 10.708], [2.366, 6.455, 7.407], [0.948, 1.643, 6.163], [5.154, 9.585, 11.567], [5.952, 7.444, 12.905], [7.331, 5.355, 7.278], [0.796, 7.332, 12.752], [8.602, 1.874, 5.689], [3.607, 3.749, 10.248], [1.222, 7.476, 7.952], [6.362, 3.542, 5.629], [3.753, 7.246, 7.053], [2.174, 0.802, 6.843], [3.926, 4.795, 11.487], [5.979, 4.816, 6.558], [10.334, 9.829, 8.438], [5.356, 10.391, 7.728], [4.13, 4.898, 9.155], [1.809, 9.721, 6.815], [2.78, 5.712, 12.172], [5.033, 2.709, 13.584], [3.577, 0.885, 6.022], [9.276, 0.768, 10.472], [4.126, 1.95, 14.661], [10.005, 8.325, 12.538], [8.545, 7.534, 8.408], [7.639, 5.578, 22.772], [3.426, 4.171, 15.783], [2.387, 6.697, 23.068], [2.349, 6.961, 20.932], [8.462, 3.935, 13.174], [9.389, 1.445, 23.069], [9.4, 2.082, 20.98], [7.637, 8.104, 22.579], [0.531, 7.155, 18.924], [4.137, 4.113, 24.168], [4.129, 2.856, 22.585], [5.887, 8.069, 24.531], [2.387, 1.448, 23.07], [9.964, 1.51, 16.562], [5.889, 6.695, 23.063], [4.136, 9.362, 24.166], [2.39, 5.263, 24.598], [6.182, 9.231, 15.462], [4.09, 6.606, 18.935], [0.634, 8.103, 22.582], [7.665, 8.127, 20.455], [2.494, 0.375, 18.909], [4.224, 2.728, 20.491], [5.89, 5.261, 24.592], [0.635, 2.854, 22.587], [5.881, 6.845, 20.928], [4.114, 8.278, 20.233], [5.888, 1.446, 23.068], [9.388, 2.818, 24.54], [2.385, 8.07, 24.538], [5.887, 0.01, 24.595], [2.388, 0.012, 24.596], [4.137, 0.331, 22.776], [7.637, 2.853, 22.584], [4.176, 1.747, 18.728], [1.954, 5.685, 19.392], [7.538, 2.652, 20.379], [0.77, 2.822, 20.478], [5.98, 5.493, 19.31], [9.282, 9.44, 19.958], [7.429, 6.931, 18.814], [0.637, 9.359, 24.167], [7.638, 9.358, 24.165], [9.388, 0.008, 24.596], [0.934, 9.692, 18.063], [6.015, 9.233, 20.07], [5.726, 4.057, 20.626], [9.555, 0.343, 18.23], [7.745, 4.273, 19.165], [7.638, 0.329, 22.778], [4.247, 2.632, 16.672], [3.812, 5.802, 16.761], [9.387, 8.067, 24.534], [0.487, 8.394, 20.452], [4.986, 4.425, 17.838], [7.639, 4.112, 24.164], [2.482, 1.55, 20.896], [9.386, 5.261, 24.594], [2.649, 4.0, 20.23], [0.638, 4.11, 24.171], [7.885, 1.324, 18.879], [5.886, 2.821, 24.536], [2.287, 9.427, 20.428], [0.638, 0.327, 22.777], [0.64, 5.576, 22.778], [2.386, 2.82, 24.541], [9.389, 6.694, 23.065], [4.129, 8.106, 22.582], [0.693, 1.49, 19.044], [4.136, 5.58, 22.777], [5.906, 1.554, 20.958], [8.387, 9.684, 17.139], [6.197, 3.51, 14.454], [3.09, 7.715, 16.194], [4.579, 8.228, 14.483], [6.155, 1.88, 16.666], [9.261, 5.62, 18.134], [7.888, 2.643, 15.636], [6.132, 10.316, 17.914], [1.94, 5.545, 17.452], [5.276, 6.421, 15.374], [2.628, 1.324, 16.912], [9.382, 7.024, 20.991], [1.233, 1.382, 15.337], [4.557, 4.005, 12.716], [0.218, 4.511, 19.577], [8.081, 9.748, 14.618], [7.133, 5.514, 14.219], [3.947, 9.465, 18.551], [1.061, 8.235, 16.472], [1.176, 9.833, 15.152], [8.097, 4.73, 16.09]]}, "structure_after_r2SCAN": {"cell_angstrom": [10.5, 10.5, 30.0], "elements": "O O O O Si O O Si Si Si O O Si O O O O Si Si O O O O O Si Si O Si O O O O O Si Si Si O Si Si Si Si O O O O O O Si O O O O O O O O O O Si Si Si O O Si O O Si O O O Si O O O Hf O O Hf O O O Hf O O Hf O Hf Hf O O O O Hf Hf Hf O O O Hf Hf O O O O O O O Hf Hf Hf Hf O O Hf Hf O O O O Hf O O Hf Hf O Hf O Hf O O O Hf O O O O O O Hf O O O O O O O Bi O La Bi La O O O O Bi O O Bi Bi O Bi O O", "tags": "01001011111001110110111010011010100000000111001001101010000100000110111021211212122221222112111221122222221111111222111112112112121212122222121111111111111111111111", "positions_angstrom": [[6.782, 2.084, 7.642], [9.536, 8.092, 11.003], [2.41, 1.189, 8.439], [6.141, 0.869, 5.402], [1.291, 5.887, 12.09], [6.708, 7.78, 6.67], [7.625, 9.664, 12.586], [10.435, 0.754, 11.624], [10.033, 5.09, 9.894], [6.56, 8.678, 11.909], [5.71, 1.714, 12.383], [4.824, 8.987, 5.523], [7.979, 6.825, 7.088], [6.168, 1.105, 9.997], [4.822, 5.8, 10.355], [0.781, 5.873, 10.566], [10.348, 5.186, 8.324], [2.448, 0.448, 9.872], [8.418, 7.412, 10.025], [9.706, 1.882, 8.044], [1.297, 0.997, 10.838], [9.227, 7.982, 13.873], [8.62, 5.817, 10.271], [5.014, 4.557, 7.839], [5.232, 0.696, 11.232], [10.426, 5.354, 6.708], [1.465, 5.712, 6.256], [9.931, 3.577, 12.331], [2.178, 9.386, 9.465], [2.702, 5.34, 8.534], [9.903, 3.674, 10.688], [10.083, 3.88, 6.152], [10.252, 1.994, 12.665], [9.359, 0.531, 8.878], [7.016, 2.098, 6.029], [4.957, 0.007, 6.13], [5.346, 5.989, 5.58], [6.513, 0.741, 8.499], [1.21, 9.049, 8.162], [5.143, 7.518, 6.19], [9.977, 2.309, 6.498], [7.012, 8.022, 10.488], [10.509, 9.911, 12.532], [0.637, 4.586, 12.831], [9.336, 6.486, 6.213], [7.905, 10.429, 8.517], [3.728, 0.848, 10.721], [2.366, 6.455, 7.407], [0.948, 1.643, 6.163], [5.265, 9.632, 11.638], [6.097, 7.476, 12.893], [7.331, 5.355, 7.278], [0.889, 7.323, 12.726], [8.602, 1.874, 5.689], [3.65, 3.769, 10.278], [1.222, 7.476, 7.952], [6.362, 3.542, 5.629], [3.753, 7.246, 7.053], [2.174, 0.802, 6.843], [4.035, 4.84, 11.481], [5.979, 4.816, 6.558], [10.334, 9.829, 8.438], [5.356, 10.391, 7.728], [4.13, 4.898, 9.155], [1.809, 9.721, 6.815], [2.892, 5.755, 12.161], [5.222, 2.767, 13.513], [3.577, 0.885, 6.022], [9.306, 0.757, 10.476], [4.365, 1.871, 14.524], [10.105, 8.324, 12.521], [8.545, 7.534, 8.408], [8.012, 5.422, 22.574], [3.73, 4.063, 15.621], [2.76, 6.541, 22.871], [2.725, 6.817, 20.752], [8.628, 3.928, 13.168], [9.762, 1.29, 22.872], [9.77, 1.915, 20.782], [8.01, 7.948, 22.382], [0.906, 7.035, 18.741], [4.51, 3.957, 23.971], [4.502, 2.701, 22.388], [6.261, 7.914, 24.334], [2.76, 1.292, 22.872], [10.275, 1.311, 16.337], [6.262, 6.54, 22.866], [4.51, 9.206, 23.969], [2.763, 5.107, 24.4], [6.409, 9.213, 15.488], [4.437, 6.456, 18.748], [1.007, 7.948, 22.384], [8.029, 7.977, 20.264], [2.841, 0.234, 18.724], [4.592, 2.582, 20.304], [6.264, 5.106, 24.394], [1.009, 2.698, 22.39], [6.254, 6.675, 20.727], [4.463, 8.121, 20.056], [6.262, 1.29, 22.87], [9.761, 2.662, 24.342], [2.758, 7.914, 24.34], [6.261, -0.146, 24.397], [2.762, -0.144, 24.398], [4.51, 0.175, 22.578], [8.01, 2.698, 22.386], [4.552, 1.597, 18.534], [2.294, 5.529, 19.244], [7.907, 2.521, 20.2], [1.132, 2.67, 20.29], [6.356, 5.346, 19.105], [9.63, 9.304, 19.775], [7.798, 6.795, 18.617], [1.01, 9.203, 23.969], [8.011, 9.202, 23.967], [9.762, -0.147, 24.399], [1.266, 9.556, 17.88], [6.367, 9.077, 19.929], [6.085, 3.911, 20.418], [9.903, 0.222, 18.048], [8.115, 4.136, 18.987], [8.012, 0.173, 22.58], [4.582, 2.529, 16.515], [4.095, 5.673, 16.629], [9.76, 7.911, 24.337], [0.837, 8.263, 20.271], [5.33, 4.289, 17.644], [8.012, 3.956, 23.967], [2.85, 1.391, 20.688], [9.76, 5.105, 24.396], [3.011, 3.836, 20.034], [1.012, 3.954, 23.973], [8.247, 1.209, 18.69], [6.26, 2.665, 24.338], [2.631, 9.283, 20.24], [1.012, 0.171, 22.579], [1.013, 5.42, 22.58], [2.76, 2.665, 24.344], [9.763, 6.539, 22.867], [4.502, 7.95, 22.384], [1.045, 1.372, 18.828], [4.51, 5.424, 22.579], [6.277, 1.405, 20.749], [8.748, 9.512, 16.974], [6.383, 3.539, 14.406], [3.308, 7.568, 16.09], [4.776, 8.291, 14.491], [6.496, 1.786, 16.45], [9.646, 5.502, 17.978], [8.173, 2.675, 15.399], [6.434, 10.27, 17.842], [2.232, 5.36, 17.312], [5.537, 6.437, 15.313], [2.964, 1.188, 16.746], [9.744, 6.875, 20.787], [1.576, 1.235, 15.161], [4.734, 4.098, 12.698], [0.57, 4.381, 19.452], [8.294, 9.779, 14.664], [7.302, 5.596, 14.176], [4.303, 9.327, 18.388], [1.301, 8.113, 16.293], [1.593, 9.684, 14.974], [8.329, 4.739, 15.977]]}, "run_times": ["melt and quench of 2 cells with the learned potential PET-MAD, 64 runs (164 atoms): 2,636 to 8,797 s each on 4 vCPUs (AMD EPYC, Intel Xeon).", "r²SCAN relaxation, 127 runs (164 atoms): 116 to 1,249 s each on 16 vCPUs (AMD EPYC, Intel Xeon).", "HSE06 single point, 4 runs (164 atoms): 659 to 1,110 s each on 16 vCPUs (Intel Xeon)."]}